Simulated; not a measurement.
{"formula": "C14H15NO2S", "space_group": "P-1", "property": "electric field gradients and quadrupole couplings", "method": {"name": "r²SCAN+rVV10", "program": "dft", "known_error": "In our tests on 74 crystals, 83 quadrupole couplings of various elements lay typically 10% from the measured ones, and within 25% four times in five, though small ones can be far off."}, "notes": ["The gradients are for atoms at rest. Vzz is the tensor's principal value of largest size. A coupling is the size of eQVzz/h, for the isotope's tabulated quadrupole moment Q (Stone, IAEA, INDC(NDS)-0833, 2021). A site's number counts its element's sites in the structure's order.", "Our tests had no ²H, and no ¹⁴N in a molecule. Where water or a CH₃, NH₃ or NH₄ group turns, a measured coupling is an average, and can be far smaller.", "The remaining notes are on the crystal's structure and ground state.", "In a crystal of molecules, the gap in r²SCAN+rVV10 was typically 35 to 45% narrower than by G₀W₀ in our tests."], "values": {"sites": {"C1": {"Vzz_1e21_V_per_m2": 2.8, "asymmetry": 0.07}, "C2": {"Vzz_1e21_V_per_m2": 2.69, "asymmetry": 0.52}, "C3": {"Vzz_1e21_V_per_m2": 2.64, "asymmetry": 0.21}, "C4": {"Vzz_1e21_V_per_m2": 0.72, "asymmetry": 0.24}, "C5": {"Vzz_1e21_V_per_m2": 2.81, "asymmetry": 0.07}, "C6": {"Vzz_1e21_V_per_m2": 3.45, "asymmetry": 0.2}, "C7": {"Vzz_1e21_V_per_m2": 3.04, "asymmetry": 0.17}, "C8": {"Vzz_1e21_V_per_m2": 3.2, "asymmetry": 0.36}, "C9": {"Vzz_1e21_V_per_m2": 3.07, "asymmetry": 0.21}, "C10": {"Vzz_1e21_V_per_m2": 3.22, "asymmetry": 0.04}, "C11": {"Vzz_1e21_V_per_m2": 2.72, "asymmetry": 0.1}, "C12": {"Vzz_1e21_V_per_m2": -2.09, "asymmetry": 0.23}, "C13": {"Vzz_1e21_V_per_m2": 3.08, "asymmetry": 0.07}, "C14": {"Vzz_1e21_V_per_m2": 3.11, "asymmetry": 0.25}, "H1": {"Vzz_1e21_V_per_m2": 2.83, "asymmetry": 0.04, "isotope": "2H", "quadrupole_coupling_size_MHz": 0.196, "highest_NQR_line_MHz": 0.149}, "H2": {"Vzz_1e21_V_per_m2": 2.9, "asymmetry": 0.05, "isotope": "2H", "quadrupole_coupling_size_MHz": 0.2, "highest_NQR_line_MHz": 0.153}, "H3": {"Vzz_1e21_V_per_m2": 2.88, "asymmetry": 0.06, "isotope": "2H", "quadrupole_coupling_size_MHz": 0.199, "highest_NQR_line_MHz": 0.152}, "H4": {"Vzz_1e21_V_per_m2": 2.8, "asymmetry": 0.04, "isotope": "2H", "quadrupole_coupling_size_MHz": 0.193, "highest_NQR_line_MHz": 0.147}, "H5": {"Vzz_1e21_V_per_m2": 2.85, "asymmetry": 0.07, "isotope": "2H", "quadrupole_coupling_size_MHz": 0.197, "highest_NQR_line_MHz": 0.151}, "H6": {"Vzz_1e21_V_per_m2": 2.9, "asymmetry": 0.06, "isotope": "2H", "quadrupole_coupling_size_MHz": 0.2, "highest_NQR_line_MHz": 0.153}, "H7": {"Vzz_1e21_V_per_m2": 2.72, "asymmetry": 0.03, "isotope": "2H", "quadrupole_coupling_size_MHz": 0.188, "highest_NQR_line_MHz": 0.143}, "H8": {"Vzz_1e21_V_per_m2": 2.86, "asymmetry": 0.05, "isotope": "2H", "quadrupole_coupling_size_MHz": 0.197, "highest_NQR_line_MHz": 0.151}, "H9": {"Vzz_1e21_V_per_m2": 2.6, "asymmetry": 0.08, "isotope": "2H", "quadrupole_coupling_size_MHz": 0.18, "highest_NQR_line_MHz": 0.138}, "H10": {"Vzz_1e21_V_per_m2": 2.59, "asymmetry": 0.07, "isotope": "2H", "quadrupole_coupling_size_MHz": 0.179, "highest_NQR_line_MHz": 0.137}, "H11": {"Vzz_1e21_V_per_m2": 2.84, "asymmetry": 0.07, "isotope": "2H", "quadrupole_coupling_size_MHz": 0.196, "highest_NQR_line_MHz": 0.151}, "H12": {"Vzz_1e21_V_per_m2": 3.22, "asymmetry": 0.18, "isotope": "2H", "quadrupole_coupling_size_MHz": 0.222, "highest_NQR_line_MHz": 0.177}, "H13": {"Vzz_1e21_V_per_m2": 2.86, "asymmetry": 0.04, "isotope": "2H", "quadrupole_coupling_size_MHz": 0.197, "highest_NQR_line_MHz": 0.15}, "H14": {"Vzz_1e21_V_per_m2": 2.75, "asymmetry": 0.06, "isotope": "2H", "quadrupole_coupling_size_MHz": 0.19, "highest_NQR_line_MHz": 0.145}, "H15": {"Vzz_1e21_V_per_m2": 2.91, "asymmetry": 0.06, "isotope": "2H", "quadrupole_coupling_size_MHz": 0.201, "highest_NQR_line_MHz": 0.153}, "O1": {"Vzz_1e21_V_per_m2": 12.2, "asymmetry": 0.16, "isotope": "17O", "quadrupole_coupling_size_MHz": 7.54, "highest_NQR_line_MHz": 2.25}, "O2": {"Vzz_1e21_V_per_m2": 11.7, "asymmetry": 0.2, "isotope": "17O", "quadrupole_coupling_size_MHz": 7.23, "highest_NQR_line_MHz": 2.15}, "N": {"Vzz_1e21_V_per_m2": -9.94, "asymmetry": 0.3, "Vzz_axis": "at 72° to the line to its nearest atom, an H", "isotope": "14N", "quadrupole_coupling_size_MHz": 4.91, "highest_NQR_line_MHz": 4.06}, "S": {"Vzz_1e21_V_per_m2": 3.25, "asymmetry": 0.38, "isotope": "33S", "quadrupole_coupling_size_MHz": 5.46, "highest_NQR_line_MHz": 2.8}}}, "structure": {"cell": {"a": 9.152, "b": 9.143, "c": 9.532, "alpha": 93.18, "beta": 115.34, "gamma": 116.23}, "sites": [["C", "2i", 0.0358, 0.334, 0.0212], ["C", "2i", 0.0213, 0.8177, 0.0825], ["C", "2i", 0.1157, 0.1594, 0.9082], ["C", "2i", 0.0963, 0.2162, 0.5243], ["C", "2i", 0.1539, 0.4789, 0.6914], ["C", "2i", 0.1744, 0.4047, 0.5744], ["C", "2i", 0.2257, 0.4618, 0.1121], ["C", "2i", 0.2267, 0.953, 0.1918], ["C", "2i", 0.2308, 0.6542, 0.7413], ["C", "2i", 0.3052, 0.2867, 0.9986], ["C", "2i", 0.2728, 0.5107, 0.507], ["C", "2i", 0.3265, 0.7568, 0.6714], ["C", "2i", 0.3608, 0.4386, 0.1008], ["C", "2i", 0.3481, 0.686, 0.5533], ["H", "2i", 0.0413, 0.1673, 0.3944], ["H", "2i", 0.0693, 0.6462, 0.9715], ["H", "2i", 0.074, 0.0417, 0.8284], ["H", "2i", -0.0172, 0.1467, 0.5497], ["H", "2i", 0.077, 0.3987, 0.7443], ["H", "2i", 0.2156, 0.7114, 0.8328], ["H", "2i", 0.206, 0.1861, 0.5898], ["H", "2i", 0.2679, 0.5804, 0.1905], ["H", "2i", 0.2428, 0.0801, 0.2049], ["H", "2i", 0.2768, 0.937, 0.3133], ["H", "2i", 0.2888, 0.4541, 0.4154], ["H", "2i", 0.3256, 0.9695, 0.0257], ["H", "2i", 0.4092, 0.2674, 0.9884], ["H", "2i", 0.4211, 0.7666, 0.498], ["H", "2i", 0.5084, 0.5378, 0.1706], ["O", "2i", 0.3561, 1.0147, 0.8357], ["O", "2i", 0.4163, 0.0462, 0.605], ["N", "2i", 0.3443, 0.9394, 0.1314], ["S", "2i", 0.4311, 0.9797, 0.7408]], "relaxed_in": "r²SCAN+rVV10", "starting_structure": "a measured one from the Crystallography Open Database"}, "ground_state": {"method": "r²SCAN+rVV10", "program": "dft", "energy_above_hull_meV_per_atom": 182, "magnetic_order": "none"}, "notes_on_the_results": {"notes": ["By Löwdin's projections, N's p orbital along the axis of Vzz holds 1.74 electrons, and the two across it 1.24 each on average. These counts move charge from anions to cations, so they compare only between sites with like neighbours, and to about 0.03 electron. In our tests such counts followed large changes of a gradient, but not always those of about 10%.", "The remaining notes are on the crystal's structure and ground state.", "Its volume ends 7% smaller than in the measured structure from which it began. The calculation leaves out thermal and zero-point expansion."]}, "run_times": {"this_property": ["r²SCAN+rVV10 single point with electric field gradients (66 atoms, 4×4×4 k-mesh): 30 s on 16 vCPUs (Intel Xeon).", "r²SCAN+rVV10 single point (66 atoms, 4×4×4 k-mesh): 74 s on 16 vCPUs (Intel Xeon).", "Together these used 28 vCPU-minutes."]}}